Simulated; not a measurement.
{"series": "The residual resistivity of CoSi2 (fluorite) with Si on sites of Co", "what_changes": "their number", "about": "These values are gathered from the members' own records, and the series may have further members that aren't given here. A pair of members is compared in the methods that have both. The methods disagree on it if two put it in opposite orders, each by more than any stated margin, and it's otherwise too close to tell if one is within that margin. Signs are counted likewise. A percentage is null where the mean size is within the margin. Agreement between methods doesn't show that they're right.", "quantities": [{"quantity": "the residual resistivity, in µΩ·cm", "methods_and_checks": ["The Kubo–Greenwood formula on plane-wave DFT in VASP, with our own extrapolation from an added scattering rate η to none, in three random supercells of about 200 sites, with their atoms at rest after relaxations by a learned potential and then PBEsol. The cells' scatter leaves a value unsure by several per cent or more, in all the methods alike, so close members' order is unsure. We didn't calculate whether a crystal would hold so much disorder. We compared about 680 of our results with about 3 defects for each 100 sites, in PBEsol, with the dilute limit by another method and program, which they needn't match exactly. In hosts with ample carriers, about 530 defects with no spin gave a median of 0.99 times that limit, with four fifths between 0.78 and 1.22 times, and all between 0.3 and 2.5. Another 70 weak scatterers, whose limit is under 5 µΩ·cm, gave 0.8 to 2.3 times, and 34 that were run with spin 0.2 to 1.9. In semimetals and other hosts with few carriers, 46 gave 0.1 to 3.3 times. That leaves out the cases that we call unresolved and ten whose guests lay in another place, and no larger amount was compared. The functionals share these errors, so their spread is no bound on them. This method narrowly passed its lab check on crystals. r²SCAN (or PBEsol, for three with moments) was off by a factor of 1.32 on average, where our limit for passing is 1.35, against the measured residual resistivities of 21 crystals with 2 to 26% of vacancies or solutes. It gave 0.6 to 1.3 times the measured value, but 3.5 times for one nitride whose perfect crystal is unstable. It put in the right order all ten pairs that differ only in amount, and whose measured values differ by over 20%. None had interstitials or exchanged atoms, and none was of NiAl, TiN, Ru, Mo, Rh or Ir."], "members": [{"member": "2.9 for each 100 of all its sites, which is 9% of its Co sites", "r²SCAN": 23.0, "PBEsol": 24.0, "LDA": 24.3}, {"member": "5.8 for each 100 of all its sites, which is 17% of its Co sites", "r²SCAN": 68.4, "PBEsol": 65.6, "LDA": 64.7}, {"member": "12.1 for each 100 of all its sites, which is 36% of its Co sites", "note": "A cell changed its shape by 5%, which a film's surroundings might not allow.", "r²SCAN": 144.0, "PBEsol": 132.0, "LDA": 130.0}], "agreement": {"margin": 2.0, "all methods": {"on_each_member's_sign": {"agree": 3, "disagree": 0}, "on_each_pair's_order": {"agree": 3, "disagree": 0}}, "PBEsol against r²SCAN": {"on_each_member's_sign": {"agree": 3, "disagree": 0}, "on_each_pair's_order": {"agree": 3, "disagree": 0}, "mean_difference": -4.6, "mean_absolute_difference_as_percent_of_the_mean_size": 6.7, "mean_absolute_difference_in_changes_between_members_as_percent_of_their_mean_size": 10.7}, "LDA against r²SCAN": {"on_each_member's_sign": {"agree": 3, "disagree": 0}, "on_each_pair's_order": {"agree": 3, "disagree": 0}, "mean_difference": -5.47, "mean_absolute_difference_as_percent_of_the_mean_size": 8.1, "mean_absolute_difference_in_changes_between_members_as_percent_of_their_mean_size": 12.6}}}]}